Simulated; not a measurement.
{"material": "amorphous SiO₂/largely crystalline HfO₂ with an oxide layer of Pb", "family": "dipole layers between amorphous silica and largely crystalline hafnia", "design": {"dopant": "Pb", "codopant": null, "share": 50}, "added_cations_1e14_per_cm2": {"Pb": 7.26}, "method": "Learned potentials made this structure. NEP89 quenched the two films, and PET-MAD relaxed them, and then, with every mass set to 25 u, melted the middle of the stack at 5000 K, held it at 3200 K for 4.5 ps, cooled it to 1400 K in 9 ps and then to 100 K, and relaxed it. r²SCAN at 500 eV (PAW, Γ point, dipole correction) then relaxed it for up to 12 steps, towards 0.12 eV/Å. Atoms tagged 0 stayed where the potentials put them, and those tagged 2 moved as one body. The undoped stacks' and crystalline oxides' values were calculated beforehand in the DFT code, with the same PAW files. A threshold shift is the vacuum step of a blank, which is the same stack with a layer of HfO₂, less this stack's.", "check_against_measurements": "This method missed its check: for six elements, differences between mean shifts were 0.32 V off, where 0.25 was allowed and predicting no change gives 0.44. That supports a large change's direction, and not its size. The other quantities are unchecked. No measured shift was compared for Pb.", "limits": "There is no silicon channel, gate metal or fixed charge, and the layer was put at the interface by hand. The potentials have no explicit long-range electrostatics. PET-MAD's energies favour large dipoles more than r²SCAN's do, so it probably exaggerates differences between layers. The slab's free faces can set its gap. The melt's height is fixed by an assumed volume for each oxide, which the added thickness mostly repeats.", "note": "This is one small glass. Its step scatters from glass to glass by 0.6 to 1.2 V, depending on the layer, so only the mean of many is a prediction. A state's shares are as the DFT code divides it among the atoms, and another division would give other shares.", "zero_of_the_shifts": "The blank only adds HfO₂ to HfO₂, which should shift nothing, yet its vacuum step lies 0.26 ± 0.05 V from that of the stack with no layer, for an unknown cause. So the zero of these shifts is unsure by about that much, and those from the blank were mostly more negative than the measured ones.", "threshold_shift_of_all_cells_V": {"mean": -0.876, "standard_error": 0.071, "cells": 128, "mean_from_the_stack_with_no_layer": -0.611}, "r2SCAN": {"vacuum_step_hafnia_less_silica_eV": 0.158, "slab_gap_eV": 3.151, "highest_filled_state_shares": {"Si": 0.0, "O": 0.82, "Hf": 0.04, "Pb": 0.15}, "lowest_empty_state_shares": {"Si": 0.03, "O": 0.38, "Hf": 0.01, "Pb": 0.58}, "threshold_shift_V": -2.179, "largest_force_left_eV_per_angstrom": 0.088, "dopants": {"Pb": {"effective_coordination_number": 3.48, "oxygen_bond_angstrom": 2.347, "share_of_its_oxygens_on_Si": 0.41, "share_of_its_oxygens_on_Hf": 0.64}}, "Si_O_Si_bridges": 42, "oxygens_on_one_Si": 12, "O_O_bonds": 0}, "structure_from_the_learned_potentials": {"cell_angstrom": [10.5, 10.5, 30.0], "elements": "Si O O Si O O Si O O O O O O O O O O O Si Si O Si O O O O Si Si O O Si O O Si Si O Si O Si Si O O O O Si Si O O O O O O O Si Si O O O Si Si Si O O Si O O O Si O O O Si O Hf Hf O Hf O O O Hf O O Hf O O O O O O Hf Hf Hf O O O O Hf O Hf Hf O O Hf Hf O O Hf O Hf Hf O Hf O Hf O Hf O O O O O Hf O O Hf O O O Hf O O O O O O O O O O O Hf O Hf Pb O Pb O Pb Pb O Pb O O Pb Pb Pb O O O", "tags": "1101100101110010011011110110010001000101000001111001001000110110100010101112221221122122211212112222111212211222211211112211221211212112212211121111111111111111", "positions_angstrom": [[4.584, 0.542, 15.221], [3.528, 6.806, 9.914], [6.627, 9.704, 5.585], [0.467, 1.207, 11.182], [9.316, 5.152, 16.104], [6.718, 4.893, 7.779], [4.509, 2.993, 8.492], [5.873, 2.951, 9.384], [7.6, 8.615, 7.877], [1.218, 0.879, 12.58], [0.737, 3.598, 16.451], [7.326, 9.725, 10.267], [5.556, 5.339, 5.442], [1.045, 4.351, 6.103], [4.024, 9.59, 9.97], [8.348, 3.036, 8.442], [1.243, 9.675, 5.716], [7.576, 4.732, 10.368], [0.958, 6.486, 11.247], [0.204, 8.68, 6.493], [4.598, 8.2, 12.0], [8.526, 10.145, 11.322], [4.264, 0.417, 16.783], [1.174, 7.8, 10.296], [4.457, 6.346, 7.562], [9.326, 1.073, 11.242], [4.45, 8.035, 10.406], [7.862, 9.688, 6.662], [9.864, 2.401, 6.406], [9.863, 4.901, 9.334], [4.021, 10.445, 8.602], [7.293, 3.114, 5.994], [2.915, 6.08, 5.469], [0.634, 3.979, 9.774], [3.371, 5.82, 8.624], [4.822, 3.277, 6.913], [7.117, 3.914, 9.023], [9.658, 9.11, 10.782], [1.555, 5.878, 6.358], [9.942, 3.849, 15.391], [3.652, 4.265, 9.042], [3.831, 10.454, 5.482], [1.917, 5.953, 7.94], [3.85, 1.557, 8.691], [6.113, 4.17, 6.44], [1.833, 0.361, 14.021], [5.846, 7.708, 9.685], [9.843, 6.164, 11.527], [7.766, 9.093, 18.772], [1.891, 1.73, 6.334], [5.171, 9.845, 7.62], [1.923, 9.228, 14.04], [8.015, 0.734, 7.151], [0.844, 2.901, 6.839], [8.866, 5.751, 10.289], [9.223, 9.119, 5.984], [2.683, 10.059, 7.766], [0.941, 3.118, 8.452], [0.428, 9.122, 9.73], [7.287, 8.317, 9.398], [2.395, 0.167, 6.28], [1.547, 5.115, 10.525], [7.814, 10.17, 12.772], [8.362, 2.306, 6.972], [1.019, 0.133, 10.055], [4.749, 7.971, 5.563], [0.517, 7.113, 6.101], [4.431, 6.442, 5.948], [8.331, 7.138, 9.718], [0.293, 8.938, 8.1], [0.641, 2.785, 10.883], [5.069, 9.499, 6.021], [2.358, 7.287, 20.764], [6.308, 1.834, 20.287], [0.396, 1.552, 17.003], [3.707, 9.087, 22.738], [4.824, 7.339, 23.027], [6.189, 0.336, 24.5], [10.249, 9.134, 19.225], [3.705, 5.592, 22.739], [4.822, 0.338, 23.025], [7.308, 1.389, 18.566], [2.363, 0.427, 20.517], [7.488, 9.081, 24.128], [3.707, 2.09, 22.737], [10.136, 5.497, 18.927], [8.957, 5.585, 22.739], [6.233, 2.082, 22.541], [8.632, 0.332, 24.55], [5.065, 7.405, 20.899], [9.065, 7.416, 19.178], [2.239, 9.086, 24.132], [1.092, 5.501, 20.403], [3.383, 3.839, 24.551], [10.368, 0.422, 20.942], [4.637, 2.098, 19.186], [8.632, 3.83, 24.549], [4.822, 3.84, 23.025], [8.637, 7.333, 24.556], [7.484, 2.081, 24.126], [1.276, 9.136, 20.464], [5.87, 1.488, 14.844], [10.105, 2.089, 18.938], [2.236, 2.088, 24.127], [9.05, 0.291, 19.338], [0.94, 3.838, 24.501], [8.959, 9.081, 22.738], [6.407, 9.093, 20.411], [7.634, 7.444, 20.716], [10.076, 7.333, 23.03], [10.072, 3.833, 23.026], [0.988, 9.076, 22.548], [7.487, 5.582, 24.128], [7.611, 0.265, 20.805], [3.679, 7.378, 19.291], [3.388, 7.34, 24.558], [3.683, 0.256, 18.882], [2.16, 6.095, 18.451], [10.092, 7.525, 17.138], [5.031, 0.222, 20.83], [6.235, 9.079, 22.544], [6.195, 7.333, 24.501], [0.615, 5.879, 17.132], [2.002, 1.437, 18.197], [6.19, 3.836, 24.499], [2.236, 5.588, 24.131], [10.319, 7.222, 20.856], [0.983, 2.082, 22.543], [6.729, 3.812, 20.383], [6.408, 5.804, 20.298], [6.234, 5.583, 22.543], [4.965, 9.587, 14.5], [0.985, 5.582, 22.545], [10.466, 3.831, 20.989], [7.562, 6.034, 18.669], [3.383, 0.339, 24.55], [8.956, 2.08, 22.735], [0.889, 0.812, 15.219], [0.945, 7.332, 24.506], [0.941, 0.338, 24.501], [5.008, 9.021, 18.87], [1.122, 2.142, 20.336], [4.785, 5.624, 19.095], [10.073, 0.332, 23.026], [7.197, 10.294, 16.896], [1.67, 6.641, 12.666], [1.994, 4.683, 13.814], [3.314, 1.039, 14.246], [5.44, 10.361, 12.406], [10.478, 7.926, 14.794], [1.501, 6.339, 15.35], [7.768, 2.064, 13.788], [2.305, 3.808, 19.993], [9.035, 2.503, 15.616], [3.635, 3.832, 18.147], [3.607, 7.749, 14.084], [8.35, 3.96, 18.214], [2.495, 9.01, 18.796], [10.412, 4.049, 13.871], [9.436, 0.232, 17.245]]}, "structure_after_r2SCAN": {"cell_angstrom": [10.5, 10.5, 30.0], "elements": "Si O O Si O O Si O O O O O O O O O O O Si Si O Si O O O O Si Si O O Si O O Si Si O Si O Si Si O O O O Si Si O O O O O O O Si Si O O O Si Si Si O O Si O O O Si O O O Si O Hf Hf O Hf O O O Hf O O Hf O O O O O O Hf Hf Hf O O O O Hf O Hf Hf O O Hf Hf O O Hf O Hf Hf O Hf O Hf O Hf O O O O O Hf O O Hf O O O Hf O O O O O O O O O O O Hf O Hf Pb O Pb O Pb Pb O Pb O O Pb Pb Pb O O O", "tags": "1101100101110010011011110110010001000101000001111001001000110110100010101112221221122122211212112222111212211222211211112211221211212112212211121111111111111111", "positions_angstrom": [[4.411, 0.524, 15.195], [3.517, 6.8, 9.906], [6.627, 9.704, 5.585], [0.381, 1.197, 11.164], [9.057, 5.09, 15.921], [6.718, 4.893, 7.779], [4.509, 2.993, 8.492], [5.874, 2.95, 9.377], [7.6, 8.615, 7.877], [1.142, 0.853, 12.536], [0.478, 3.541, 16.341], [7.325, 9.702, 10.251], [5.556, 5.339, 5.442], [1.045, 4.351, 6.103], [4.027, 9.574, 9.956], [8.348, 3.036, 8.442], [1.243, 9.675, 5.716], [7.575, 4.734, 10.363], [0.972, 6.467, 11.225], [0.204, 8.68, 6.493], [4.549, 8.161, 12.009], [8.49, 10.096, 11.345], [4.118, 0.39, 16.758], [1.164, 7.788, 10.275], [4.457, 6.346, 7.562], [9.245, 1.042, 11.23], [4.441, 8.02, 10.418], [7.862, 9.688, 6.662], [9.864, 2.401, 6.406], [9.848, 4.908, 9.297], [4.021, 10.445, 8.602], [7.293, 3.114, 5.994], [2.915, 6.08, 5.469], [0.596, 3.968, 9.768], [3.371, 5.82, 8.624], [4.822, 3.277, 6.913], [7.117, 3.914, 9.023], [9.653, 9.08, 10.821], [1.555, 5.878, 6.358], [9.699, 3.777, 15.256], [3.652, 4.265, 9.042], [3.831, 10.454, 5.482], [1.917, 5.953, 7.94], [3.85, 1.557, 8.691], [6.113, 4.17, 6.44], [1.685, 0.311, 13.99], [5.84, 7.68, 9.696], [9.854, 6.15, 11.512], [7.505, 8.962, 18.634], [1.891, 1.73, 6.334], [5.171, 9.845, 7.62], [1.797, 9.19, 13.996], [8.015, 0.734, 7.151], [0.844, 2.901, 6.839], [8.871, 5.748, 10.28], [9.223, 9.119, 5.984], [2.683, 10.059, 7.766], [0.941, 3.118, 8.452], [0.401, 9.112, 9.741], [7.276, 8.298, 9.396], [2.395, 0.167, 6.28], [1.533, 5.092, 10.485], [7.766, 10.094, 12.783], [8.362, 2.306, 6.972], [0.952, 0.141, 10.024], [4.749, 7.971, 5.563], [0.517, 7.113, 6.101], [4.431, 6.442, 5.948], [8.334, 7.128, 9.699], [0.293, 8.938, 8.1], [0.548, 2.775, 10.864], [5.069, 9.499, 6.021], [2.095, 7.157, 20.643], [6.065, 1.717, 20.17], [0.15, 1.476, 16.908], [3.429, 8.952, 22.605], [4.546, 7.204, 22.894], [5.911, 0.201, 24.366], [9.981, 9.002, 19.11], [3.427, 5.458, 22.605], [4.544, 0.203, 22.891], [7.048, 1.265, 18.43], [2.102, 0.303, 20.414], [7.21, 8.946, 23.994], [3.429, 1.955, 22.603], [9.861, 5.364, 18.786], [8.679, 5.45, 22.606], [5.955, 1.947, 22.408], [8.354, 0.197, 24.416], [4.802, 7.272, 20.763], [8.79, 7.285, 19.061], [1.961, 8.951, 23.998], [0.813, 5.371, 20.282], [3.105, 3.705, 24.418], [10.1, 0.302, 20.803], [4.364, 2.013, 19.136], [8.354, 3.695, 24.415], [4.544, 3.706, 22.891], [8.359, 7.199, 24.422], [7.206, 1.946, 23.992], [1.012, 9.012, 20.343], [5.692, 1.46, 14.773], [9.837, 1.973, 18.811], [1.958, 1.953, 23.993], [8.796, 0.16, 19.207], [0.662, 3.703, 24.367], [8.681, 8.946, 22.605], [6.147, 8.957, 20.284], [7.372, 7.308, 20.596], [9.798, 7.198, 22.897], [9.794, 3.698, 22.892], [0.71, 8.942, 22.414], [7.209, 5.448, 23.994], [7.355, 0.132, 20.671], [3.411, 7.245, 19.177], [3.11, 7.205, 24.424], [3.448, 0.125, 18.816], [1.886, 5.981, 18.324], [9.824, 7.408, 17.052], [4.773, 0.086, 20.676], [5.957, 8.945, 22.41], [5.917, 7.199, 24.368], [0.357, 5.741, 17.016], [1.752, 1.312, 18.079], [5.912, 3.702, 24.366], [1.958, 5.454, 23.997], [10.051, 7.081, 20.718], [0.705, 1.947, 22.41], [6.536, 3.686, 20.216], [6.143, 5.672, 20.166], [5.956, 5.448, 22.409], [4.79, 9.565, 14.493], [0.707, 5.447, 22.412], [10.19, 3.703, 20.849], [7.278, 5.917, 18.526], [3.105, 0.204, 24.416], [8.678, 1.946, 22.602], [0.658, 0.732, 15.128], [0.667, 7.198, 24.373], [0.663, 0.203, 24.367], [4.752, 8.876, 18.739], [0.851, 2.019, 20.231], [4.507, 5.479, 18.979], [9.795, 0.197, 22.892], [6.97, 10.165, 16.761], [1.729, 6.577, 12.611], [1.806, 4.604, 13.82], [3.133, 1.034, 14.255], [5.355, 10.3, 12.458], [10.215, 8.029, 14.906], [1.252, 6.324, 15.273], [7.564, 2.056, 13.68], [2.035, 3.684, 19.866], [8.795, 2.432, 15.492], [3.366, 3.681, 18.033], [3.414, 7.666, 14.095], [8.049, 3.83, 18.085], [2.239, 8.896, 18.681], [10.222, 3.934, 13.749], [9.222, 0.105, 17.102]]}, "run_times": ["melt and quench of 2 cells with the learned potential PET-MAD, 64 runs (160 atoms): 1,930 to 5,071 s each on 4 vCPUs (AMD EPYC, Intel Xeon).", "r²SCAN relaxation, 128 runs (160 atoms): 90 to 915 s each on 16 vCPUs (AMD EPYC, Intel Xeon).", "HSE06 single point, 4 runs (160 atoms): 415 to 471 s each on 16 vCPUs (AMD EPYC)."]}